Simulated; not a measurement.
{"subject": "Diffusion of one Ir adatom on Ru(0001), with a full layer of H in fcc hollows", "series": ["Adatoms on Ru(0001), with a full layer of H in fcc hollows, in which the adatom changes"], "substrate": "The cell has Ru₆₄H₁₆ and one adatom, in 10.79 × 10.79 Å at 120°, and is 22.9 Å high. The slab was cut from the bulk crystal, with 4 atomic layers. The lowest 2 are held at the bulk's places. Its lattice constants are r²SCAN+rVV10's. The clean slab was relaxed in each semilocal method, also from one random shake, which found nothing lower by over 0.02 eV.", "method": {"r²SCAN+rVV10": "Plane-wave PAW in the DFT code, with a cutoff of 570 eV (the middle of a smooth one), 3 × 3 k-points centred on Γ, Gaussian smearing of 0.15 eV extrapolated to zero, and a dipole correction. Spin is collinear, with a free moment. Each site and saddle is converged to 0.03 eV/Å on DFT's own forces, and each saddle's DFT curvature along its path is negative or nearly zero, unless a doubt says otherwise. Forces had an SCF tolerance of 1e-6 eV an atom, which is looser than the default. Each energy had the default, and the program's search for lower electronic states.", "rev-vdW-DF2": "Converged in the same way in the same cell, with a cutoff of 510 eV. Its points began at r²SCAN+rVV10's, and it had no search of its own for other sites or paths.", "RPBE": "Converged in the same way in the same cell, with a cutoff of 510 eV. Its points began at r²SCAN+rVV10's, and it had no search of its own for other sites or paths.", "search": "The learned potential PET-MAD-S v1.6.0, corrected to this case's 22 r²SCAN+rVV10 points, proposed the structures. From 6 unlike places it found 2 sites and traced 2 paths between sites. Exchange with the surface's atoms isn't covered. Every energy here is DFT's, but which sites a saddle joins, and the stability of each point in other directions, rest on that corrected potential. Two uncorrected potentials also relaxed starts on and between the surface's caps, and gave no new low site.", "left_out": "The energies have no zero-point or thermal part, and no spin–orbit coupling. The cell is neutral, and the surface has no defects but those named."}, "known_errors": ["Against 87 measured barriers on flat faces, mostly of metals, r²SCAN+rVV10's median error is 26% (0.08 eV), more often too high than too low, which misses our mark of 20%. Between cases that share an adatom or a substrate and differ by over 0.1 eV, it has the right order in 169 of 186 pairs, with a mean error of 47% of the mean difference. The measurements have errors too, and those of different laboratories sometimes differ severalfold. Only 9 of them aren't on metals (Ge(001), Si(001), TiO2(110), graphene), and there the median error is 31% (0.09 eV), or 26% in PBEsol.", "Against 26 measured adsorption energies of metal atoms, nearly all on metals, r²SCAN+rVV10's median error is 26% (0.53 eV; always guessing the measured median gives 15%), and it binds too strongly in 21. That misses our mark of 10%.", "A harder search from other starts, begun on another potential, was made for 19 random cases of this sort (4 slower ones, on the less symmetric faces above all, had not ended, and may do worse). It changed 1 of 18 barriers by over 0.03 eV (+0.12 eV), and 3 more had a value in only one of the searches. Rearranged structures are only met by chance, and it met one over 0.1 eV below the usual search's lowest in 4 of those cases. In one its lowest site was 0.1 eV (3%) lower.", "Thicker or wider slabs of this sort weren't tried with an adatom."], "meanings": "An adsorption energy is from the clean slab and the free atom, and is negative where the atom binds. A barrier for hopping is the highest saddle on the lowest route that was found from the adatom's lowest site to a copy of it, less that site's energy. A structure counts as rearranged, and not as a site, if an atom of the slab has left its place, or if the adatom lies over 2 Å below where it would touch the slab from above (by covalent radii). Hydrogen isn't counted in that height, and at a site the hydrogens may have turned, and one may have left its atom, by up to 4.2 Å.", "doubts": ["Some of these results are doubtful; see the notes after them."], "energies_eV": {"barrier for hopping, in the easiest direction": {"r²SCAN+rVV10": 1.051, "rev-vdW-DF2": 1.047, "RPBE": 1.103}, "adsorption energy": {"r²SCAN+rVV10": -4.572, "rev-vdW-DF2": -4.957, "RPBE": -3.997}, "adsorption energy in the rearranged structure": {"r²SCAN+rVV10": -5.418}}, "agreement_between_methods": ["The barrier for hopping spans 0.056 eV among these 3 methods, or 5% of their mean size.", "The adsorption energy spans 0.960 eV among these 3 methods, or 21% of their mean size.", "They agree on the sign of each energy that more than one of them gives."], "routes_in_r²SCAN+rVV10": {"barrier for hopping, in the easiest direction": "Routes of this height span the whole plane. On the corrected potential one of them has 2 moves, of 1.6 and 1.6 Å, and advances by (1.4, 2.3) Å."}, "sites_and_saddles_in_r²SCAN+rVV10": {"lowest site": {"nearest_neighbours_A": "1 H at 1.67, 2 H at 1.68, 2 Ru at 2.67, 1 Ru at 2.68", "height_over_the_clean_slab's_outermost_atom_A": 1.12, "most_displaced_atom_of_the_slab": "H, by 0.43 Å", "adatom's_Bader_charge_e": -0.09, "adatom's_Hirshfeld_moment_muB": 0.0, "change_in_the_work_function_eV": -0.5, "atoms_around_the_adatom_A": "Ir 0.00 0.00 0.00; H -0.01 -1.52 -0.69; H -1.33 0.75 -0.70; H 1.33 0.76 -0.71; Ru -0.01 1.52 -2.19; Ru 1.32 -0.77 -2.19; Ru -1.33 -0.77 -2.19; H -0.01 3.09 -1.16; H 2.67 -1.56 -1.16; H -2.69 -1.56 -1.16; Ru 2.69 1.55 -2.14; Ru -2.70 1.55 -2.14; Ru -0.01 -3.12 -2.14"}, "saddle of the hop": {"energy_over_the_lowest_site_eV": 1.051, "nearest_neighbours_A": "2 H at 2.42, 2 Ru at 2.42", "height_over_the_clean_slab's_outermost_atom_A": 0.92, "most_displaced_atom_of_the_slab": "H, by 1.96 Å, with its neighbours 1 Ru at 1.85, 2 Ru at 1.91, 2 Ru at 1.97, 1 Ru at 2.02 Å", "adatom's_Bader_charge_e": -0.16, "adatom's_Hirshfeld_moment_muB": 1.17, "cell's_moment_muB": 3.21, "change_in_the_work_function_eV": -0.36, "adatom's_rough_share_of_the_motion_along_the_path": 0.92, "atoms_around_the_adatom_A": "Ir 0.00 0.00 0.00; H -2.23 0.36 -0.85; H -0.81 -2.11 -0.85; Ru 0.65 -1.30 -1.93; Ru -0.80 1.22 -1.93; Ru 1.94 1.12 -1.85; H 0.62 0.36 -2.88; H 2.01 -2.03 -0.88; H -0.75 2.76 -0.88; Ru -2.07 -1.20 -1.87; H 3.29 0.35 -0.88; H 1.94 2.68 -0.88; Ru 3.33 -1.22 -1.93; Ru 0.60 3.50 -1.93; H -3.42 -1.98 -0.90; Ru -0.75 -3.56 -1.95; Ru -3.46 1.13 -1.95; Ru -0.78 -0.45 -4.09"}, "other site 1": {"energy_over_the_lowest_site_eV": 0.872, "nearest_neighbours_A": "3 Ru at 2.47", "height_over_the_clean_slab's_outermost_atom_A": 0.94, "most_displaced_atom_of_the_slab": "H, by 1.91 Å, with its neighbours 3 Ru at 1.92, 3 Ru at 2.00 Å", "adatom's_Bader_charge_e": -0.17, "adatom's_Hirshfeld_moment_muB": 1.1, "cell's_moment_muB": 3.06, "change_in_the_work_function_eV": -0.39, "atoms_around_the_adatom_A": "Ir 0.00 0.00 0.00; Ru -1.42 0.82 -1.85; Ru 1.42 0.82 -1.85; Ru 0.00 -1.64 -1.85; H 0.00 0.00 -2.85; H 1.37 2.41 -0.89; H -1.37 2.41 -0.89; H -2.78 -0.02 -0.89; H 2.78 -0.02 -0.89; H -1.40 -2.40 -0.89; H 1.40 -2.40 -0.89; Ru 0.00 3.15 -1.95; Ru -2.73 -1.58 -1.95; Ru 2.73 -1.58 -1.95"}, "rearranged structure": {"energy_over_the_lowest_site_eV": -0.846, "nearest_neighbours_A": "3 H at 1.59, 1 H at 1.87, 1 Ru at 2.36, 2 Ru at 2.79", "height_over_the_clean_slab's_outermost_atom_A": 1.01, "most_displaced_atom_of_the_slab": "H, by 2.63 Å, with its neighbours 1 Ir at 1.59 Å", "adatom's_Bader_charge_e": 0.07, "adatom's_Hirshfeld_moment_muB": 0.0, "change_in_the_work_function_eV": 0.13, "atoms_around_the_adatom_A": "Ir 0.00 0.00 0.00; H -0.94 -0.54 1.16; H -0.72 1.22 0.72; H 0.70 -1.23 0.72; H 1.49 0.86 -0.74; Ru -0.92 -0.53 -2.11; Ru 0.48 1.84 -2.04; Ru 1.83 -0.51 -2.04; Ru -2.20 1.81 -2.04; Ru 0.47 -2.81 -2.04; H 0.46 3.38 -0.99; H 3.16 -1.29 -0.99; H -3.55 1.04 -1.02; H -0.87 -3.59 -1.02; Ru -3.54 -0.52 -2.06; Ru -2.22 -2.81 -2.06; H -2.21 3.39 -1.01; H 1.83 -3.61 -1.01; Ru 0.48 0.27 -4.16"}}, "clean_surface": {"work_function_eV": {"r²SCAN+rVV10": 5.06, "rev-vdW-DF2": 5.17, "RPBE": 4.83}, "top_layer's_d_band_centre_from_the_Fermi_level_eV": {"r²SCAN+rVV10": {"Ru": -1.83}}}, "free_atom": {"moment_muB": {"r²SCAN+rVV10": 3.0, "rev-vdW-DF2": 3.0, "RPBE": 3.0}}, "notes_on_the_results": {"doubts": ["In r²SCAN+rVV10 another search's lowest site relaxed into a rearranged structure, 0.98 eV under its own. So its barriers are those of a metastable adatom.", "In rev-vdW-DF2 another search's lowest site relaxed into a rearranged structure, 0.88 eV under its own. So its barriers are those of a metastable adatom.", "In RPBE another search's lowest site relaxed into a rearranged structure, 1.00 eV under its own. So its barriers are those of a metastable adatom.", "The search met a structure in which the atom has gone beneath the surface, or displaced or reacted with its atoms, and which is 0.85 eV lower in r²SCAN+rVV10. So any barriers are those of a metastable adatom, and the barrier to that structure, which wasn't calculated, may be lower.", "In r²SCAN+rVV10 a path between sites that is lower than the hop leads down into a rearranged structure, on the corrected potential. It wasn't counted as a hop, so the atom may well sink or react before it hops, and no rates are given."]}, "run_times": ["r²SCAN+rVV10 relaxation of a clean slab (80 atoms): 441 s on 16 vCPUs (AMD EPYC).", "search for sites and paths on the learned potential PET-MAD-S v1.6.0 (81 atoms): 203 s on 8 vCPUs (Intel Xeon).", "r²SCAN+rVV10 single points that steer the search in the DFT code, 6 runs (81 atoms): 145 to 1,208 s each on 16 vCPUs (AMD EPYC, Intel Xeon).", "search for sites and paths on the learned potential PET-MAD-S v1.6.0, corrected to the DFT points so far, 3 runs (81 atoms): 253 to 1,069 s each on 8 vCPUs (AMD EPYC).", "r²SCAN+rVV10 points that settle a minimum, and its search for lower states, in the DFT code, 3 runs (81 atoms): 1,048 to 2,504 s each on 16 vCPUs (AMD EPYC, Intel Xeon).", "r²SCAN+rVV10 points that settle a saddle, and its search for lower states, in the DFT code (81 atoms): 1,016 s on 16 vCPUs (AMD EPYC 9R45).", "search for sites between the caps, on the learned potential PET-MAD-S v1.6.0 (81 atoms): 114 s on 16 vCPUs (AMD EPYC).", "search for sites between the caps, on the learned potential PET-OMat-S v1.0.0 (81 atoms): 72 s on 16 vCPUs (AMD EPYC).", "r²SCAN+rVV10 single point of a clean slab, with the search for lower states, in the DFT code (80 atoms): 580 s on 16 vCPUs (AMD EPYC).", "r²SCAN+rVV10 states of a free atom in the DFT code (1 atoms): 242 s on 8 vCPUs (AMD EPYC).", "r²SCAN+rVV10 single points for the adatom's vibrations in the DFT code, 2 runs (81 atoms): 364 to 916 s each on 16 vCPUs (AMD EPYC).", "rev-vdW-DF2 relaxation of a clean slab, 2 runs (80 atoms): 35 to 281 s each on 16 vCPUs (AMD EPYC).", "rev-vdW-DF2 single point of a clean slab, with the search for lower states, in the DFT code (80 atoms): 289 s on 16 vCPUs (AMD EPYC).", "rev-vdW-DF2 states of a free atom in the DFT code (1 atoms): 81 s on 8 vCPUs (AMD EPYC).", "rev-vdW-DF2 points that settle a minimum, and its search for lower states, in the DFT code (81 atoms): 1,024 s on 16 vCPUs (Intel Xeon).", "rev-vdW-DF2 points that settle a saddle, and its search for lower states, in the DFT code (81 atoms): 732 s on 16 vCPUs (AMD EPYC).", "RPBE relaxation of a clean slab, 2 runs (80 atoms): 30 to 266 s each on 16 vCPUs (AMD EPYC).", "RPBE single point of a clean slab, with the search for lower states, in the DFT code (80 atoms): 233 s on 16 vCPUs (AMD EPYC).", "RPBE states of a free atom in the DFT code (1 atoms): 68 s on 8 vCPUs (AMD EPYC).", "RPBE points that settle a minimum, and its search for lower states, in the DFT code (81 atoms): 570 s on 16 vCPUs (AMD EPYC).", "RPBE points that settle a saddle, and its search for lower states, in the DFT code (81 atoms): 1,243 s on 16 vCPUs (Intel Xeon 6975P-C).", "r²SCAN+rVV10 points that settle a minimum, and its search for lower states, in the DFT code (81 atoms): 71 s on one H100.", "rev-vdW-DF2 points that settle a minimum, and its search for lower states, in the DFT code (81 atoms): 38 s on one H100.", "RPBE points that settle a minimum, and its search for lower states, in the DFT code (81 atoms): 41 s on one H100."]}